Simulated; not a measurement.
{"formula": "YSc2RhGa3Ge2", "space_group": "Amm2", "property": "relaxed structure and formation energy", "method": {"name": "r²SCAN", "program": "dft", "known_error": "On alloys and other crystals with few anions or none in our tests, it missed measured formation enthalpies by 0.05 eV per atom and volumes by 1.5% on average. Its competing phases and elements may have used any of our builds. Put on one zero, their energies agreed within 0.13 meV per atom in nine of ten, but about one magnetic run in fifty ended in another state."}, "notes": ["A learned potential took the relaxation's first steps, and DFT finished it. No distortion of lower symmetry was looked for, except any that an order of spins or orbitals brings, so the crystal may be unstable against one.", "The hull is built from a list of measured and predicted phases of these elements, in the same method. Most of those were relaxed by a learned potential and then loosely by DFT, which in a few left the potential's cell as it was.", "In our tests the cohesive energies of 22 transition metals missed by 0.4 eV per atom on average, and a compound carries its elements' errors in proportion.", "The states at the Fermi level are averaged over about 0.1 eV.", "A label such as Ga1 counts that element's sites, in the structure's order.", "Our list of phases has no other structure of this formula, so none was compared."], "structure": {"cell": {"a": 4.104, "b": 11.794, "c": 6.691}, "sites": [["Y", "2a", 0, 0, 0], ["Sc", "4d", 0, 0.2056, 0.382], ["Rh", "2a", 0, 0, 0.5714], ["Ga", "2b", 0.5, 0, 0.3455], ["Ga", "4e", 0.5, 0.1188, 0.6994], ["Ge", "4e", 0.5, 0.1722, 0.0849]], "relaxed_in": "r²SCAN", "before_relaxation": {"source": "a calculated one from the Open Quantum Materials Database", "space_group": "Amm2", "cell": {"a": 4.113, "b": 11.865, "c": 6.745}, "sites": [["Y", "2a", 0, 0, 0], ["Sc", "4d", 0, 0.2056, 0.3815], ["Rh", "2a", 0, 0, 0.5719], ["Ga", "2b", 0.5, 0, 0.3451], ["Ga", "4e", 0.5, 0.1193, 0.7003], ["Ge", "4e", 0.5, 0.1718, 0.0849]]}}, "values": {"formation_energy_eV_per_atom": -0.859, "energy_above_hull_meV_per_atom": 6, "cohesive_energy_eV_per_atom": 4.62, "band_gap_eV": 0.0, "states_at_fermi_level_per_eV_per_atom": 0.25, "unenhanced_sommerfeld_coefficient_mJ_per_K2_per_mol_of_atoms": 0.59, "density_g_per_cm3": 6.52, "volume_Å3_per_atom": 17.99, "magnetic_order": "none", "dimensions_of_bonding": 3, "is_polar": true, "nearest_neighbours_Å": {"Rh–Ga": 2.55, "Ga–Ge": 2.58, "Sc–Rh": 2.74, "Y–Rh": 2.87}, "neighbours": {"Y": "1 Rh at 2.87 Å, 4 Ge at 2.94 Å, 6 Ga (2 at 3.09 and 4 at 3.20 Å) and 4 Sc (2 at 3.52 and 2 at 3.56 Å)", "Sc": "1 Rh at 2.74 Å, 4 Ge (2 at 2.85 and 2 at 2.88 Å), 6 Ga (2 at 3.13, 2 at 3.16 and 2 at 3.19 Å), 2 Sc at 3.51 Å and 2 Y at 3.52 and 3.56 Å", "Rh": "6 Ga (2 at 2.55 and 4 at 2.63 Å), 2 Sc at 2.74 Å and 1 Y at 2.87 Å", "Ga1": "2 Rh at 2.55 Å, 2 Ge at 2.68 Å, 2 Ga at 2.75 Å, 2 Y at 3.09 Å and 4 Sc at 3.19 Å", "Ga2": "2 Ge at 2.58 and 2.66 Å, 2 Rh at 2.63 Å, 2 Ga at 2.75 and 2.80 Å, 4 Sc (2 at 3.13 and 2 at 3.16 Å) and 2 Y at 3.20 Å", "Ge": "3 Ga (1 at 2.58, 1 at 2.66 and 1 at 2.68 Å), 4 Sc (2 at 2.85 and 2 at 2.88 Å) and 2 Y at 2.94 Å"}, "shortest_distances_of_other_pairs_Å": {"Ge–Ge": 3.82}, "lowest_mixture_of_other_formulas": [{"formula": "Sc3RhGa3Ge2", "space_group": "P-62m", "share_of_atoms": 0.667, "formation_energy_eV_per_atom": -0.847, "structure_is_from": "OQMD"}, {"formula": "Y3RhGa3Ge2", "space_group": "P-62m", "share_of_atoms": 0.333, "formation_energy_eV_per_atom": -0.899, "structure_is_from": "Alexandria"}], "energy_above_that_mixture_meV_per_atom": 6}, "notes_on_the_results": {"notes": ["The formation energy is relative to hcp Y (ferromagnetic in r²SCAN, unlike the real metal; the moments lower that metal by about 40 meV per Y atom), hcp Sc (ferromagnetic in r²SCAN, unlike the real metal; the moments lower that metal by about 40 meV per Sc atom), fcc Rh, α-Ga and diamond Ge.", "No lower state came from starting with parallel or opposed spins."]}, "run_times": {"relaxation_and_ground_state": ["The learned potential PET-MAD, first guess at the structure, which DFT may not use (9 atoms): 13 s on 4 vCPUs (AMD EPYC).", "r²SCAN single point, 10 runs (9 atoms): from 11 s (288 k-points, light settings) to 35 s (192 k-points, spin-polarised, light settings) on 4 vCPUs (AMD EPYC), summing to 3.4 min.", "r²SCAN single point, 4 runs (18 atoms, spin-polarised, light settings): from 16 s (120 k-points) to 28 s (144 k-points) on 16 vCPUs (AMD EPYC), summing to 83 s.", "r²SCAN relaxation (9 atoms, 240 k-points, 6 steps): 14 s on 16 vCPUs (AMD EPYC).", "r²SCAN single point with band energies (9 atoms, 288 k-points, bands at 237 k-points): 12 s on 16 vCPUs (AMD EPYC).", "Together these used 44 vCPU-minutes."]}}